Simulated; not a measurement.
{"formula": "CaAg2Ge2", "space_group": "P4/nmm", "property": "relaxed structure and formation energy", "method": {"name": "r²SCAN", "program": "dft", "known_error": "On alloys and other crystals with few anions or none in our tests, it missed measured formation enthalpies by 0.05 eV per atom and volumes by 1.5% on average. Its competing phases and elements may have used any of our builds. Put on one zero, their energies agreed within 0.13 meV per atom in nine of ten, but about one magnetic run in fifty ended in another state."}, "notes": ["The hull is built from a list of measured and predicted phases of these elements, in the same method. Most of those were relaxed by a learned potential and then loosely by DFT, which in a few left the potential's cell as it was.", "In our tests the cohesive energies of 22 transition metals missed by 0.4 eV per atom on average, and a compound carries its elements' errors in proportion.", "The states at the Fermi level are averaged over about 0.1 eV.", "A label such as Ag1 counts that element's sites, in the structure's order.", "The formation energy is relative to fcc Ca, fcc Ag and diamond Ge."], "values": {"formation_energy_eV_per_atom": -0.224, "energy_above_hull_meV_per_atom": 112, "cohesive_energy_eV_per_atom": 3.34, "band_gap_eV": 0.0, "states_at_fermi_level_per_eV_per_atom": 0.36, "unenhanced_sommerfeld_coefficient_mJ_per_K2_per_mol_of_atoms": 0.85, "density_g_per_cm3": 6.45, "volume_Å3_per_atom": 20.66, "magnetic_order": "none", "dimensions_of_bonding": 3, "is_polar": false, "nearest_neighbours_Å": {"Ag–Ge": 2.5, "Ca–Ge": 3.25}, "neighbours": {"Ca": "8 Ge (4 at 3.25 and 4 at 3.61 Å) and 8 Ag (4 at 3.31 and 4 at 3.46 Å) [1 more Ge at 4.26 Å]", "Ag1": "4 Ge at 2.64 Å, 4 Ag at 3.03 Å and 4 Ca at 3.46 Å", "Ag2": "5 Ge (1 at 2.50 and 4 at 2.66 Å) and 4 Ca at 3.31 Å", "Ge1": "4 Ag at 2.66 Å, 4 Ge at 3.03 Å and 4 Ca at 3.61 Å [distorted cuboctahedron]", "Ge2": "5 Ag (1 at 2.50 and 4 at 2.64 Å) and 4 Ca at 3.25 Å"}, "lowest_mixture_of_other_formulas": [{"formula": "CaGe2", "space_group": "R-3m", "share_of_atoms": 0.6, "formation_energy_eV_per_atom": -0.56, "structure_is_from": "the Materials Project"}, {"formula": "Ag", "share_of_atoms": 0.4}], "energy_above_that_mixture_meV_per_atom": 112}, "measured": ["Measured on CaAg2Ge2 (I4/mmm): volume 20.49 Å³/atom (diffraction)."], "structure": {"origin_choice": 2, "cell": {"a": 4.289, "c": 11.23}, "sites": [["Ca", "2c", 0.25, 0.25, 0.2416], ["Ag", "2a", 0.75, 0.25, 0], ["Ag", "2c", 0.25, 0.25, 0.6394], ["Ge", "2b", 0.75, 0.25, 0.5], ["Ge", "2c", 0.25, 0.25, 0.8624]], "relaxed_in": "r²SCAN", "before_relaxation": {"source": "a guess, made by putting other elements into a structure that a learned potential had relaxed, and scaling its cell", "space_group": "P4/nmm", "origin_choice": 2, "cell": {"a": 4.499, "c": 10.481}, "sites": [["Ca", "2c", 0.25, 0.25, 0.2405], ["Ag", "2a", 0.75, 0.25, 0], ["Ag", "2c", 0.25, 0.25, 0.6339], ["Ge", "2b", 0.75, 0.25, 0.5], ["Ge", "2c", 0.25, 0.25, 0.877]]}}, "notes_on_the_results": {"notes": ["DFT reaches this structure both by itself and after a learned potential has taken the relaxation's first steps. No distortion of lower symmetry was looked for, except any that an order of spins or orbitals brings, so the crystal may be unstable against one.", "Another structure of this formula, a measured one (COD 7209366) in space group I4/mmm, lies 97 meV per atom below the crystal. That structure has a formation energy of −0.321 eV per atom and 20.4 Å³ per atom, and is listed with 5 atoms in its primitive cell. On its own mesh of k-points, that structure's gap is zero in r²SCAN.", "No lower state came from starting with parallel or opposed spins."]}, "run_times": {"relaxation_and_ground_state": ["The learned potential PET-MAD, first guess at the structure, which DFT may not use (10 atoms): 14 s on 4 vCPUs (AMD EPYC).", "r²SCAN single point, 10 runs: from 12 s (10 atoms, 144 k-points, light settings) to 59 s (20 atoms, 72 k-points, spin-polarised, light settings) on 4 vCPUs (Intel Xeon), summing to 4.5 min.", "r²SCAN single point, 2 runs (20 atoms, 72 k-points, spin-polarised, light settings): 28 s each on 16 vCPUs (Intel Xeon).", "r²SCAN relaxation, 3 runs (10 atoms): from 6 s (196 k-points, 4 steps) to 22 s (196 k-points, 7 steps) on 16 vCPUs (Intel Xeon), summing to 41 s.", "r²SCAN relaxation (10 atoms, 72 k-points, 4 steps): 13 s on 4 vCPUs (Intel Xeon).", "r²SCAN single point with band energies (10 atoms, 256 k-points, bands at 121 k-points): 19 s on 16 vCPUs (Intel Xeon).", "Together these used 51 vCPU-minutes."]}}